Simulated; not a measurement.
{"film": "amorphous In–Ga oxide (In:Ga = 2:1)", "defect": "one added F", "series": "Added F atoms in amorphous In–Ga oxide (In:Ga = 2:1), from site to site", "method": "Plane-wave PAW DFT in our DFT code, at the one k-point (¼, ¼, ¼) and at the film's own fixed lattice. r²SCAN found the structures, with the middle of a smooth cutoff at 330 eV in the searches and then at 540 eV. HSE06, DD-PBE0 and HISS are single points at those structures, at 510 eV. DD-PBE0 has 1/ε∞ = 0.259 of exact exchange, by the film's calculated ε∞, and HISS is a double range-separated hybrid. An even number of electrons was relaxed without spin, and then tested for a lower magnetic state in r²SCAN, but not in the hybrids. \"HSE06, relaxed\" is no single point, but has each structure converged again in HSE06. At each charge DFT relaxed starting structures about the site. Where a first round of those gave a form of the wanted sort, with an even number of electrons, a learned potential proposed more. The lowest form of that sort was taken, which needn't be the lowest in the cell. Where hops were searched, it then settled, step by step, into any lower minimum that it reaches with its charge kept, either over less than 0.2 eV or, if that minimum is no hop away, by a way no higher than its lowest hop. The film wasn't annealed about it. Only the ion F⁻ was searched, between the film's atoms or in the place of an O that it pushes out. The first starts lay within about 3.5 Å of the chosen O, and were followed wherever they relaxed to. A formation energy has the Fermi level at the same method's conduction edge, counts F from ½F₂ at rest, and has Kumagai and Oba's correction for a charge's images. The edges are from a 2×2×2 mesh through Γ. Electrons that spread over more than a quarter of the atoms are the band's, and give no value. Atoms' charges and spins, lengths and harmonic wavenumbers are r²SCAN's, the last with all but the defect's own atoms held. A free energy adds the ideal gases, those atoms' modes and an O₂'s spin states, less the chosen O's three modes for each O of the film that those atoms include or replace, and no other change in the film's vibrations or edges. To see whether the glass itself had relaxed, each of r²SCAN's forms was undone and relaxed, which can miss a gain. A form one hop away wasn't, and may include one. It's the end of a hop that was recorded, and others may end lower. In, Ga and Zn count as bonded to O, F or N within 2.65, 2.35 and 2.5 Å, and to Cl within 0.35 more. Two anions are bonded within 2.1 Å, or 2.3 with Cl. A metal's count of O leaves out an added O₂. Its bond to O is broken or made if it passes that length by 0.15 Å on both sides. Coordinates are in Å from the middle of the defect's anions, or from the O that has most of a lone hole, as are a form's distances to the chosen site and to other forms. The film's change leaves out any atom that is added or taken out, with its bonds.", "film's_making": "The film is modelled by 8 cubic, periodic and stoichiometric cells of 180 atoms, with no surface and no hydrogen of their own. A learned potential cooled each from a melt, at 10 K/ps from 1,900 to 700 K, at no pressure. r²SCAN relaxed the cells to zero pressure, though a cube keeps a shear stress of about 1 GPa, and aged them: it put a vacancy (neutral, and +2) or a proton at each O, or a hydride beside each metal atom, relaxed, undid that and relaxed again, and kept any form that was over 0.04 eV lower with no O–O or metal–metal bond. A wider search can still find lower ones. A sputtered or ALD film isn't made so, and its structure may differ.", "known_errors": "At 30 sites of ten such defects in three compositions, r²SCAN's search was repeated with up to twice the starts and other random shakes. Of their 55 forms, 51 kept their energy within 0.05 eV. The other four differed by 0.3 to 0.5 eV (20 to 35% of r²SCAN's mean gap), two each way, so a search can miss a lower form. In cells four times as large, relaxed again in r²SCAN at the lower cutoff and with no new search, 55 formation energies moved by 0.13 eV, and 39 levels by 0.12 (root mean squares; both about 9% of that gap). Those of charged added O, of two holes and of two trapped electrons moved by up to 0.5. At the same structures, 16 r²SCAN levels differed in VASP by 0.04 eV, and 47 formation energies by 0.08 (root mean squares; 3 and 6% of that gap).", "lab_check": "No energy or level of this defect in an amorphous film was compared with a measurement, so those and their trends with composition are unchecked. In crystals, the enthalpies of making ZnF₂ and GaF₃ from their metals' oxides and F₂, with O₂ given off, were compared with measured ones, at 298 K and with r²SCAN's harmonic modes. HSE06's were 2.5% off (0.05 eV for each F; a root mean square), within our bar of 0.2 eV, r²SCAN's and DD-PBE0's 3%, and HISS's 6%. HSE06's gap of amorphous InGaZnO₄ is 21% under measured ones, and DD-PBE0's and HISS's are 8 to 9% over.", "cell": {"atoms": "In48 Ga24 O108", "side_Å": 13.2, "film's_density_g/cm³": 6.44}, "site": "cell 5, site 170, an O that was chosen at random, apart from its cell's others", "cell's_gap_eV": {"r²SCAN": 1.41, "HSE06": 2.38, "DD-PBE0": 3.16, "HISS": 3.32, "HSE06, relaxed": 2.33}, "calculated_static_permittivity_in_the_correction": 14.8, "charges": [{"charge": "−1", "starting_structures": "45", "it_is": "a fluoride ion", "its_anions": [{"atom": "F", "its_metals_(and_how_many_O_each_has)": "Ga at 1.98 Å (5 O), In at 2.30 Å (5 O)", "Bader_charge_e": -0.81}], "from_the_chosen_site_Å": 2.4, "film's_change": {"furthest_move": "O by 0.58 Å", "move_over_0.5_Å": "1 O", "bonds_broken": "1 In–O", "bonds_made": "1 In–O"}, "atoms_within_3.5_Å_xyz": "F 0.00 0.00 0.00; Ga -1.60 0.89 -0.76; In 1.51 0.58 -1.64; Ga 1.37 -0.07 1.93; O 2.20 -0.92 0.37; Ga 1.21 -2.22 -0.51; O -0.26 1.55 -2.06; O -2.46 -0.45 0.72; O 0.85 1.69 1.87; O -1.93 -0.68 -1.76; O 1.22 -1.48 -2.20; O -1.95 2.00 0.83; O -0.07 -3.03 0.51; In -1.49 -2.01 1.85; O 0.14 -0.99 2.96; O 2.67 1.79 -0.40", "its_own_atoms'_wavenumbers_cm⁻¹": [405, 287, 219], "formation_energy_eV": {"r²SCAN": -2.89, "HSE06": -2.9, "DD-PBE0": -3.28, "HISS": -3.73, "HSE06, relaxed": -2.83}, "of_which_the_images'_correction_in_r²SCAN_eV": 0.1, "to_add_for_a_free_energy_eV": {"against": "1 bar of F₂", "100 °C": 0.33, "250 °C": 0.46}}], "notes": ["HSE06's relaxation of the perfect film moved an atom by 0.6 Å, so its formation energies may include a change of the film's own."], "note_on_the_runs": "A run of rough relaxations has up to four, with the time of all and the steps of the longest.", "run_times": ["rough r²SCAN relaxations of a search, in our DFT code, 13 runs (180 to 181 atoms): 79 to 3,826 s each on 4 vCPUs (AMD EPYC, Intel Xeon).", "relaxations with a learned potential, and not DFT (181 atoms): 7 s on one shared H100.", "r²SCAN relaxation and single point, in our DFT code, 3 runs (180 to 181 atoms): 193 to 301 s each on 8 vCPUs (AMD EPYC).", "single points in HSE06, DD-PBE0, HISS, with the search for lower states, in our DFT code (181 atoms): 44 s on one H100.", "HSE06 relaxation and single point, in our DFT code (181 atoms): 23 s on one H100.", "r²SCAN force constants by finite differences, in our DFT code, 2 runs (180 to 181 atoms): 195 to 435 s each on 8 vCPUs (AMD EPYC, Intel Xeon).", "the molecule F₂ in each method, with its modes, in our DFT code (2 atoms): 170 s on 8 vCPUs (AMD EPYC).", "rough r²SCAN relaxations of a search, in our DFT code (180 atoms): 73 s on 8 vCPUs (AMD EPYC).", "single points in HSE06, DD-PBE0, HISS, with the search for lower states, in our DFT code (180 atoms): 40 s on one H200.", "HSE06 relaxation and single point, in our DFT code (180 atoms): 22 s on one H200.", "single points in r²SCAN, HSE06, DD-PBE0, HISS, with the search for lower states, in our DFT code (180 atoms): 133 s on one H200.", "single points in HSE06, with the search for lower states, in our DFT code (180 atoms): 39 s on one H200."]}